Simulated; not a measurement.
{"material": "rutile TiO₂ with 2 Al for Ti and 1 O vacancy in 8 formula units, in the lowest arrangement found, as a (100) film clamped to the lattice of RuO₂", "wanted": "its permittivity, soft modes and gap, as a capacitor's dielectric", "series": ["rutile TiO₂ with 2 Al for Ti and 1 O vacancy in 8 formula units, in the lowest arrangement found, as a (hkl) film clamped to the lattice of RuO₂: the film's plane changes", "rutile TiO₂ with n times 2 Al for Ti and 1 O vacancy, in the lowest arrangement found, as a (100) film clamped to the lattice of RuO₂: the share changes"], "method": "Plane-wave PAW DFT in VASP 6.6.1 (a patched build, r10), at 0 K and without spin, in a neutral periodic cell, Ti₆Al₂O₁₅. It has a cutoff of 600 eV, mostly the GW potentials, a correction for Pulay stress, and 16 k-points, moved a quarter of a step off Γ. The learned potential PET-MAD relaxed all 16 distinct arrangements of the added and missing atoms, and the film keeps the stress-free cell's. It then searched for distortions from 33 shaken starts, and PBEsol relaxed its lowest minimum. The arrangements had two searches, of which the second and longer favoured symmetric ones, and replaced the first only if PBEsol put it 3 meV per formula unit lower. As the cell repeats, its added Al atoms form endless sheets of sites under 4.7 Å apart. Each functional relaxed the atoms and the lattice itself, and went on downhill wherever a vibration at Γ was unstable, alone or with a strain, whose stiffness was taken from the learned potential. So only distortions with this cell's period were tried. The film is a bulk cell with no surfaces, which can stretch and shear out of its plane. Its strain is counted from the stress-free cell's lattice in the same functional, with the shear that its dopants' order gives it, and is positive in tension. The electrode gives only its lattice, which is relaxed in that functional without spin. The misfit is between the two crystals' lattices, each averaged to its ideal phase's symmetry. Force constants are by central differences: along all 66 directions in PBEsol, and along the soft and polar ones (11 in r²SCAN+rVV10 and 10 in the LDA) in the others, with PBEsol's between the rest. Optical permittivities and Born charges are by perturbation theory, which VASP doesn't have for meta-GGAs. So each permittivity that is labelled r²SCAN+rVV10 has that functional's structure and forces, but PBEsol's optical part and Born charges on that structure. For fields of 1 MV/cm, the atoms are relaxed at fixed strain under the field's forces on their zero-field Born charges, with the symmetry that the field leaves. Gaps are on a finer mesh through Γ. A hybrid's is for the r²SCAN+rVV10 structure, as PBEsol's gap there plus the hybrid's change from it on a coarse mesh. The dielectric-dependent hybrid is PBE0 with its share of exact exchange set to 1 over PBEsol's mean optical permittivity there.", "definitions": "Permittivities are relative and at fixed strain, for one domain with classical ions at 0 K, and have no part from moving walls, hopping defects or carriers. a, b and c are the conventional axes of the ideal rutile structure, as this cell deforms them. Where it shears them, values along a, b and c are along the three perpendicular directions that lie nearest to them. A mean is a third of the trace. A numerical range is for every force constant being 0.1 eV/Å² stiffer or softer, and a permittivity is given as over a value where a direction that carries a dipole is too flat to resolve. The permittivity between two fields is the change in electric displacement over the change in field, each applied to the relaxed cell. An axis's soft mode is the lowest transverse vibration that gives at least a tenth of the ions' permittivity along it, or else the one that gives most. Where several give about a tenth, a slight change in the forces can change which that is. Even with no strain, a film's plane can split equal vibrations, and so their share. A negative frequency is an imaginary one. A polar distortion is one that allows a polarisation which the ions on their ideal sites wouldn't, and may be only a dopant's off-centring. Shifts are from the nearest ideal sites, less the anions' mean shift. Their polarisation has no part from the electrons, and includes that of the atoms that move around a dopant or vacancy, which isn't ferroelectricity. Space groups hold within 0.012 Å, and coordinations are Hoppe's effective ones. A cell's framework is the bonds of the cations on Ti's sites, up to 1.3 times each one's mean length. The cell counts as its phase while it keeps most of the ideal framework's bonds, gains few others, and keeps roughly its shape, so it may be tilted, distorted, or rebuilt around a dopant.", "known_errors": ["Against measurements, where the first method is judged by marks that were set beforehand. In these checks alone, a cell with any polar distortion counts as having a 1/ε of 0, since none of the measured crystals is ferroelectric.", "1/ε of rutile, anatase, SnO₂ and GeO₂ at room temperature, in r²SCAN+rVV10, PBEsol and the LDA: 7 values are off by a mean 27%, 31% and 21%, or with signs −23%, −31% and −19% (mark 20%). That misses.", "1/ε of rutile, titanates and BaZrO₃ under 50 K, in r²SCAN+rVV10, PBEsol and the LDA: 6 values are off by a mean 32%, 49% and 31%, or with signs −27%, −49% and −2.7% (mark 20%). That misses.", "1/ε between undoped oxides or their axes, in r²SCAN+rVV10, PBEsol and the LDA: 20 changes are off by 23%, 24% and 26% of their mean size (mark 50%); the sign is right in 20, 20 and 20 of 20 (mark 80%). That passes. Scored again afterwards, with each polar cell's own permittivity: 20 changes are off by 24%, 26% and 26% of their mean size; the sign is right in 20, 19 and 20 of 20.", "1/ε with doping or alloying, in rutile, perovskites and MgO, where Al in rutile has only a sign, in r²SCAN+rVV10, PBEsol and the LDA: 7 changes are off by 132%, 122% and 136% of their mean size (mark 50%); the sign is right in 8, 5 and 7 of 10 (mark 80%). That misses. Scored again afterwards, with each polar cell's own permittivity: 7 changes are off by 62%, 72% and 63% of their mean size; the sign is right in 8, 6 and 7 of 10.", "Anatase's soft mode under strain, with no measurement on strained rutile, in r²SCAN+rVV10, PBEsol and the LDA: 3 changes are off by 113%, 121% and 62% of their mean size (mark 50%); the sign is right in 3, 3 and 3 of 3 (mark 100%). That misses.", "SrTiO₃'s permittivity between ±1 MV/cm at room temperature, from a fit that is probably extrapolated, and which of two directions in rutile a field lowers more, in r²SCAN+rVV10, PBEsol and the LDA: 1 value is off by 39%, 54% and 17%, or with signs 39%, 54% and 17% (mark 30%); the sign is right in 1, 1 and 1 of 1 (mark 100%). That misses.", "Undoped oxides' soft modes at room temperature, in r²SCAN+rVV10, PBEsol and the LDA: 11 values are off by a mean 17%, 27% and 15%, or with signs −14%, −27% and −9% (mark 15%). That misses.", "Lattice constants from rutile to RuO₂, IrO₂ and SnO₂, in r²SCAN+rVV10, PBEsol and the LDA: 6 changes are off by 10%, 17% and 16% of their mean size (mark 20%); the sign is right in 6, 6 and 6 of 6 (mark 100%). That passes.", "Undoped oxides' lattice constants at room temperature, in r²SCAN+rVV10, PBEsol and the LDA: 12 values are off by a mean 0.2%, 0.3% and 1.2%, or with signs −0.2%, −0.3% and −1.2% (mark 0.5%). That passes.", "Undoped oxides' optical permittivity, which for the first method is PBEsol's on its structure, in r²SCAN+rVV10, PBEsol and the LDA: 7 values are off by a mean 15%, 16% and 15%, or with signs 15%, 16% and 15% (mark 10%). That misses.", "Undoped oxides' gaps, mostly optical ones, in HSE06, the dielectric-dependent hybrid, r²SCAN+rVV10, PBEsol and the LDA: 18 values are off by a mean 8%, 6%, 29%, 42% and 40%, or with signs −2.6%, 3.0%, −29%, −42% and −40% (mark 10%); 11 changes are off by 38%, 20%, 38%, 48% and 43% of their mean size (mark 50%); the sign is right in 10, 11, 10, 9 and 10 of 11 (mark 80%). That passes.", "Undoped rutile TiO₂ is much too soft here. Its permittivity in r²SCAN+rVV10 is about 270 along a and 440 along c, against a measured 90 and 167 at room temperature, and 115 and 251 at 4 K (Samara and Peercy). So it probably turns polar too readily with strain or dopants. In PBEsol even the stress-free crystal distorts, by its vibration at (½, ½, ¼), which the real one doesn't.", "A ferroelectric cell's permittivity is that of one frozen domain. So a dopant or strain that makes it more polar can lower it here, and yet raise it at room temperature, by bringing the Curie point nearer. No such permittivity has a check against measurements.", "A finer k-mesh moved a soft mode's force constant by up to 0.1 eV/Å² in rutile, anatase and SrTiO₃, which is about 3% of a permittivity of 100, and 30% of one of 1,000. Equivalent axes can differ by as much. Four cases were repeated whole on finer meshes, which moved their gaps by under 1%.", "In the first 63 repeats in Quantum ESPRESSO, with other potentials, PBEsol's 1/ε differed by a median 3%. Soft crystals differed more: KTaO₃'s permittivity was about 330 here and 2,500 there, and BaO's 109 and 75.", "A doped cell is one arrangement, and not an average over them. So the arrangement, and the cell's shape, can decide the sign of a change, and of a trend with the share.", "The learned potential slightly favours polar forms. Of the first 135 cells that were searched again from another seed, two ended lower, by 1 and 4 meV per formula unit. "], "doubts": ["Some of these results are doubtful; see the notes after them."], "static_permittivity_normal_to_the_film": {"r²SCAN+rVV10": 31.6, "PBEsol": 32.4, "LDA": 33.0}, "static_permittivity_along_a_b_c": {"r²SCAN+rVV10": [31.6, 31.7, 64.3], "PBEsol": [32.4, 32.2, 60.9], "LDA": [33.0, 33.0, 74.0]}, "mean_static_permittivity": {"r²SCAN+rVV10": 42.6, "PBEsol": 41.8, "LDA": 46.7}, "principal_static_permittivities": {"r²SCAN+rVV10": [28.8, 31.8, 67.0], "PBEsol": [28.0, 33.9, 63.7], "LDA": [30.8, 33.0, 76.2]}, "optical_permittivity_along_a_b_c": {"PBEsol on the r²SCAN+rVV10 structure": [5.68, 5.7, 6.35], "PBEsol": [5.64, 5.63, 6.28], "LDA": [5.73, 5.74, 6.42]}, "normal to the film": {"static_permittivity's_numerical_range": {"r²SCAN+rVV10": [31.1, 32.1], "PBEsol": [31.9, 33.0], "LDA": [32.4, 33.6]}, "permittivity_between_fields_of_±1_MV_per_cm": {"r²SCAN+rVV10": 31.7, "PBEsol": 32.5, "LDA": 33.0}, "polarisation_gained_in_each_field_uC_per_cm2": {"r²SCAN+rVV10": [2.77, 2.67], "PBEsol": [2.83, 2.75], "LDA": [2.89, 2.78]}, "energy_stored_in_each_field_J_per_cm3": {"r²SCAN+rVV10": [1.39, 1.32], "PBEsol": [1.43, 1.37], "LDA": [1.45, 1.38]}}, "soft_mode_along_a_b_c_per_cm": {"r²SCAN+rVV10": [257, 257, 134], "PBEsol": [248, 248, 133], "LDA": [251, 167, 129]}, "its_share_of_the_ions'_permittivity": {"r²SCAN+rVV10": [0.19, 0.19, 0.28], "PBEsol": [0.17, 0.17, 0.15], "LDA": [0.17, 0.1, 0.34]}, "the_cell's_lowest_and_highest_optical_vibration_per_cm": {"PBEsol": [57, 844]}, "gap_eV": {"r²SCAN+rVV10": 2.56, "PBEsol": 2.19, "LDA": 2.17, "HSE06": 3.81, "dielectric-dependent hybrid": 3.78}, "dielectric-dependent_hybrid's_share_of_exact_exchange": 0.169, "space_group": {"r²SCAN+rVV10": "P1, whose arrangement is itself polar", "PBEsol": "P1, whose arrangement is itself polar", "LDA": "Cm, whose arrangement is itself polar"}, "a_b_c_A": {"r²SCAN+rVV10": [4.457, 4.467, 3.106], "PBEsol": [4.481, 4.467, 3.094], "LDA": [4.43, 4.431, 3.078]}, "angles_deg": {"r²SCAN+rVV10": [89.6, 89.5, 88.3], "PBEsol": [89.6, 89.6, 88.2], "LDA": [89.6, 89.6, 88.3]}, "volume_per_formula_unit_A3": {"r²SCAN+rVV10": 30.9, "PBEsol": 30.95, "LDA": 30.19}, "mean_polar_shift_of_Ti_along_a_b_c_A": {"r²SCAN+rVV10": [-0.036, -0.037, 0.105], "PBEsol": [-0.039, -0.039, 0.112], "LDA": [-0.035, -0.035, 0.096]}, "polarisation_of_the_ions'_shifts_by_formal_charges_uC_per_cm2": {"r²SCAN+rVV10": 17.8, "PBEsol": 19.0, "LDA": 16.9}, "as_a_film": {"normal_along_a_b_c": [1.0, -0.01, 0.0], "electrode's_a_c_A": {"r²SCAN+rVV10": [4.466, 3.106], "PBEsol": [4.466, 3.094], "LDA": [4.43, 3.077]}, "strain_of_a_c_that_sets_the_plane_percent": {"r²SCAN+rVV10": [-1.49, 5.16], "PBEsol": [-1.8, 4.96], "LDA": [-1.63, 5.13]}, "mean_stress_in_the_plane_GPa": {"r²SCAN+rVV10": 7.0, "PBEsol": 5.9, "LDA": 7.0}, "energy_over_the_stress-free_cell_meV_per_formula_unit": {"r²SCAN+rVV10": 72.2, "PBEsol": 61.8, "LDA": 70.3}}, "what_explains_them_in_r²SCAN+rVV10": {"by_element": {"Al": {"mean_bond_A": 1.886, "shortest_bond_A": 1.803, "coordination": 5.4, "largest_shift_A": 0.32, "mean_PBEsol_born_charge_along_a_b_c_e": [3.49, 3.5, 3.5]}, "Ti": {"mean_bond_A": 1.931, "shortest_bond_A": 1.776, "coordination": 5.1, "largest_shift_A": 0.43, "mean_PBEsol_born_charge_along_a_b_c_e": [5.26, 5.28, 6.04]}, "O": {"largest_shift_A": 0.28, "mean_PBEsol_born_charge_along_a_b_c_e": [-2.57, -2.58, -2.88]}}, "framework's_bonds": {"ideal": 45, "lost": 0, "new": 0}, "cations_on_the_sites_beside_each_anion_vacancy": ["Al Ti Ti"], "valence_edge": {"over_the_mean_potential_at_the_oxygen_cores_eV": 122.64, "elements'_shares": {"O": 0.98}}, "conduction_edge": {"over_the_mean_potential_at_the_oxygen_cores_eV": 125.2, "elements'_shares": {"Ti": 0.91, "O": 0.09}}}, "changes": {"from": "rutile TiO₂ with 2 Al for Ti and 1 O vacancy in 8 formula units, in the lowest arrangement found, as a (100) film at 0% biaxial strain", "1000 over the static permittivity normal to the film": {"r²SCAN+rVV10": -2.4, "PBEsol": -3.5, "LDA": -1.8, "methods_agree_on_the_sign": "yes"}, "1000 over the mean static permittivity": {"r²SCAN+rVV10": -0.3, "PBEsol": 1.8, "LDA": -1.7, "methods_agree_on_the_sign": "no"}, "the permittivity between fields of ±1 MV/cm normal to the film": {"r²SCAN+rVV10": 2.2, "PBEsol": 3.4, "LDA": 1.6, "methods_agree_on_the_sign": "yes"}, "the gap, in eV": {"r²SCAN+rVV10": -0.01, "PBEsol": 0.02, "LDA": 0.03, "HSE06": 0.01, "dielectric-dependent hybrid": 0.0, "methods_agree_on_the_sign": "too close to tell"}}, "second_code": {"method": "PBEsol in Quantum ESPRESSO 7.5, with PseudoDojo's norm-conserving potentials at 100 Ry, on VASP's PBEsol structure and k-points. It has its own optical permittivity, Born charges and forces, with the ions free only along VASP's responses to fields. A negative inverse means that this structure is unstable there.", "1000_over_each_principal_static_permittivity": {"VASP": [15.7, 29.5, 35.8], "Quantum ESPRESSO": [15.9, 30.3, 36.2]}, "mean_optical_permittivity": {"VASP": 5.85, "Quantum ESPRESSO": 5.78}, "its_pressure_less_VASP's_GPa": -0.6}, "r²SCAN+rVV10_structure": {"cell_A": [[4.523, 4.531, 0.036], [4.389, -4.402, 0.002], [-4.479, -0.088, -6.232]], "fractional_positions": {"Al": "0.3676 0.8675 0.7353; 0.8745 0.3985 0.7969", "Ti": "0.1012 0.6330 0.2665; 0.3206 0.2500 0.5001; 0.5819 0.0992 0.1981; 0.9813 0.9909 0.9818; 0.7310 0.7475 0.4943; 0.4651 0.4886 0.9773", "O": "0.3689 0.1735 0.7385; 0.3690 0.5649 0.7385; 0.0559 0.7531 0.5069; 0.4521 0.7551 0.5099; 0.1400 0.3230 0.2630; 0.1400 0.9397 0.2629; 0.1937 0.5008 0.0013; 0.8822 0.0839 0.7589; 0.8817 0.6753 0.7592; 0.6090 0.2578 0.5157; 0.6290 0.4263 0.2570; 0.2933 0.9883 0.9768; 0.6847 0.9939 0.9872; 0.6299 0.8311 0.2573; 0.8025 0.5080 0.0166"}}, "notes_on_the_results": {"doubts": ["The functionals end in different space groups, which adds to their differences.", "In r²SCAN+rVV10, PBEsol and the LDA the cell is polar, so its permittivity may be a frozen ferroelectric's, and far from that at room temperature."]}, "run_times": ["a search with the learned potential PET-MAD, 3 runs (12 to 23 atoms): 31 to 105 s each on 16 vCPUs (AMD EPYC, Intel Xeon).", "a search with the learned potential PET-MAD (23 atoms): 110 s on 32 vCPUs (Intel Xeon).", "PBEsol permittivity and Born charges by perturbation theory in Quantum ESPRESSO (23 atoms): 2,662 s on 16 vCPUs (AMD EPYC).", "PBEsol forces on displaced atoms in Quantum ESPRESSO, 3 runs (23 atoms): 559 to 804 s each on 16 vCPUs (AMD EPYC)."]}